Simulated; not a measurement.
{"formula": "VCrRu", "space_group": "P4/nmm", "property": "relaxed structure and formation energy", "method": {"name": "r²SCAN", "program": "dft", "known_error": "On magnetic metals in our tests, it missed measured formation enthalpies by 0.08 eV per atom and volumes by 2% on average. Its competing phases and elements may have used any of our builds. Put on one zero, their energies agreed within 0.13 meV per atom in nine of ten, but about one magnetic run in fifty ended in another state."}, "notes": ["A learned potential took the relaxation's first steps, and DFT finished it. No distortion of lower symmetry was looked for, except any that an order of spins or orbitals brings, so the crystal may be unstable against one.", "The hull is built from a list of measured and predicted phases of these elements, in the same method. Most of those were relaxed by a learned potential and then loosely by DFT, which in a few left the potential's cell as it was.", "In our tests the cohesive energies of 22 transition metals missed by 0.4 eV per atom on average, and a compound carries its elements' errors in proportion.", "The states at the Fermi level are averaged over about 0.1 eV.", "The formation energy is relative to bcc V, antiferromagnetic bcc Cr and hcp Ru.", "Our list of phases has no other structure of this formula, so none was compared.", "r²SCAN puts the magnetic metals Cr, Fe and Co too low in energy beside many of their compounds, so one that has been made can seem unstable, most of all where that element is among its competing phases. In our tests, the formation energies of CoSb, Co₂P, Zr₂Co, HfCo₂, FeGe, FeSi and Cr₃Si lay about 0.1 to 0.2 eV per atom above measured ones, but those of Pt's alloys with Cr or Fe (CrPt₃, FePt, FePt₃ and Fe₃Pt) lay about as far below.", "r²SCAN can give a metal moments that are too large, or that the real one lacks, and can choose the wrong order."], "structure": {"origin_choice": 2, "cell": {"a": 2.938, "c": 9.159}, "sites": [["V", "2c", 0.25, 0.25, 0.2456], ["Cr", "2c", 0.25, 0.25, 0.923], ["Ru", "2c", 0.25, 0.25, 0.6061]], "relaxed_in": "r²SCAN", "before_relaxation": {"source": "a calculated one from the Alexandria database", "space_group": "P4/nmm", "origin_choice": 2, "cell": {"a": 2.928, "c": 9.125}, "sites": [["V", "2c", 0.25, 0.25, 0.2388], ["Cr", "2c", 0.25, 0.25, 0.9269], ["Ru", "2c", 0.25, 0.25, 0.6074]]}}, "values": {"formation_energy_eV_per_atom": -0.121, "energy_above_hull_meV_per_atom": 98, "cohesive_energy_eV_per_atom": 4.94, "band_gap_eV": 0.0, "states_at_fermi_level_per_eV_per_atom": 0.54, "unenhanced_sommerfeld_coefficient_mJ_per_K2_per_mol_of_atoms": 1.28, "density_g_per_cm3": 8.57, "volume_Å3_per_atom": 13.18, "magnetic_order": "antiferromagnetic", "kind_of_order_is_decided_in_this_method": true, "net_moment_μB_per_formula_unit": 0.0, "dimensions_of_bonding": 3, "is_polar": false, "nearest_neighbours_Å": {"V–Ru": 2.48, "Cr–Cr": 2.51}, "neighbours": {"V": "4 Ru at 2.48 Å, 5 Cr (4 at 2.59 and 1 at 2.95 Å) and 4 V at 2.94 Å", "Cr": "8 Cr (4 at 2.51 and 4 at 2.94 Å), 5 V (4 at 2.59 and 1 at 2.95 Å) and 1 Ru at 2.90 Å", "Ru": "4 V at 2.48 Å, 8 Ru (4 at 2.84 and 4 at 2.94 Å) and 1 Cr at 2.90 Å"}, "lowest_mixture_of_other_formulas": [{"formula": "V5Ru3", "space_group": "Cmmm", "share_of_atoms": 0.333, "formation_energy_eV_per_atom": -0.367, "structure_is_from": "Alexandria"}, {"formula": "V3Ru5", "space_group": "Pbam", "share_of_atoms": 0.333, "formation_energy_eV_per_atom": -0.29, "structure_is_by_analogy": true}, {"formula": "Cr", "share_of_atoms": 0.333}], "energy_above_that_mixture_meV_per_atom": 98}, "run_times": {"relaxation_and_ground_state": ["The learned potential PET-OMat, first guess at the structure, which DFT may not use (6 atoms): 8 s on 4 vCPUs (AMD EPYC).", "r²SCAN single point, 18 runs: from 7 s (6 atoms, 588 k-points, light settings) to 37 s (6 atoms, 1,152 k-points, spin-polarised) on 4 vCPUs (Intel Xeon), summing to 5.0 min.", "r²SCAN single point, 7 runs (spin-polarised): from 11 s (12 atoms, 576 k-points) to 51 s (12 atoms, 300 k-points, light settings) on 16 vCPUs (Intel Xeon), summing to 3.0 min.", "r²SCAN relaxation, 2 runs (6 atoms, 486 k-points, 7 steps): 16 s each on 4 vCPUs (Intel Xeon).", "r²SCAN relaxation, 7 runs: from 10 s (12 atoms, 576 k-points, spin-polarised, 4 steps) to 35 s (6 atoms, 1,152 k-points, spin-polarised, 6 steps) on 16 vCPUs, summing to 2.3 min.", "r²SCAN single point with band energies (12 atoms, 576 k-points, bands at 155 k-points, spin-polarised): 34 s on 16 vCPUs (Intel Xeon).", "Together these used 1.9 vCPU-hours."]}}